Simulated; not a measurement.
{"material": "amorphous Si₇₇K₁₄Mg₉ oxide", "nominal_atomic_percent": {"K": 5.19, "Mg": 3.33, "O": 62.96, "Si": 28.52}, "how_its_cells_were_made": "The learned potential PET-MAD-S 1.6 cooled 6 melts of about 101 atoms (starting temperature 3900 to 4500 K) at 86 to 99 K/ps, with its pressure corrected to DFT's, to 45% of their starting temperature, and then to 300 K in a few ps. VASP, in r²SCAN+rVV10 without spin, then relaxed each glass's atoms and volume at 0 K. Springs kept the hot anions from pairing. So fast a quench leaves more disorder than a real glass has, and the composition may really crystallise or unmix.", "cell": "Number 1 of 6. One cell's values scatter about the glass's.", "atoms_in_the_cell": {"K": 6, "Mg": 3, "O": 64, "Si": 29}, "structure": {"method": "A learned potential's quench, last relaxed in r²SCAN+rVV10 by our DFT code.", "cubic_cell_side_angstrom": 11.743, "positions_angstrom": {"K": [[0.95, 10.13, 5.67], [0.57, 3.94, 4.57], [10.33, 6.95, 7.0], [4.17, 3.39, 5.67], [6.27, 1.85, 1.84], [2.99, 10.28, 9.93]], "Mg": [[3.96, 8.55, 6.7], [2.82, 2.54, 2.06], [8.77, 4.16, 2.9]], "O": [[1.57, 9.94, 0.57], [3.13, 4.18, 3.01], [0.55, 5.22, 6.82], [2.86, 5.97, 5.73], [7.36, 0.92, 8.91], [3.95, 3.74, 10.2], [11.48, 6.96, 9.75], [1.7, 2.97, 9.1], [5.57, 4.71, 3.76], [4.12, 10.69, 2.72], [7.43, 4.17, 1.57], [2.81, 8.45, 5.1], [6.02, 11.59, 4.39], [3.81, 6.67, 3.35], [3.3, 10.22, 7.47], [6.71, 7.06, 4.23], [1.81, 5.39, 10.16], [0.05, 9.71, 10.34], [11.61, 0.27, 11.5], [1.26, 7.34, 1.3], [4.99, 5.31, 1.32], [7.17, 6.78, 1.2], [2.13, 7.91, 10.69], [7.48, 7.47, 6.68], [7.23, 11.04, 6.84], [3.05, 4.77, 7.91], [8.84, 4.02, 9.77], [6.69, 5.15, 10.99], [5.1, 0.45, 7.46], [6.02, 10.46, 9.32], [10.47, 3.73, 0.21], [3.51, 1.2, 9.81], [6.07, 5.34, 6.16], [10.75, 2.2, 9.85], [1.18, 6.68, 3.85], [10.83, 7.73, 2.7], [8.85, 6.5, 10.13], [3.6, 8.54, 1.13], [8.15, 4.84, 4.52], [4.1, 1.51, 3.37], [5.92, 2.09, 10.69], [0.99, 0.5, 9.19], [7.21, 11.61, 11.34], [10.33, 3.15, 2.79], [3.91, 2.06, 0.58], [11.59, 5.24, 2.04], [7.08, 5.57, 8.48], [4.95, 10.46, 0.1], [5.68, 9.21, 5.66], [8.56, 8.86, 1.88], [8.54, 1.97, 11.21], [11.32, 9.46, 7.63], [5.04, 7.29, 7.7], [10.23, 7.66, 0.19], [1.91, 7.1, 8.15], [6.0, 9.04, 2.06], [10.8, 9.98, 1.2], [2.65, 1.13, 7.31], [9.59, 8.83, 9.54], [3.58, 11.55, 5.27], [7.04, 8.95, 11.4], [7.87, 9.5, 4.83], [10.26, 11.42, 9.24], [0.96, 2.82, 1.6]], "Si": [[10.75, 9.86, 9.02], [7.19, 8.36, 1.2], [0.1, 10.44, 0.05], [2.13, 8.4, 0.5], [7.29, 1.27, 10.5], [3.66, 11.64, 6.89], [6.71, 5.44, 4.66], [6.32, 6.44, 7.37], [10.06, 7.5, 10.35], [4.63, 9.71, 1.55], [1.99, 5.76, 7.11], [2.22, 1.48, 8.85], [4.31, 5.2, 2.81], [1.36, 6.87, 9.68], [2.68, 7.01, 4.47], [7.83, 5.29, 9.87], [10.1, 8.56, 1.52], [2.66, 4.25, 9.39], [0.35, 6.69, 2.47], [6.56, 5.3, 0.86], [6.7, 10.52, 5.4], [6.32, 10.33, 10.94], [7.0, 8.19, 5.31], [4.29, 2.28, 10.83], [9.68, 3.04, 10.74], [11.3, 0.7, 9.95], [11.34, 3.61, 1.64], [6.44, 11.57, 8.15], [4.42, 0.07, 3.89]]}}, "density": {"method": "The volume that VASP's r²SCAN+rVV10 gave after the learned potential's quench.", "known_error": "It was 4% from the measured density (root mean square) in 45 oxide glasses and dense films.", "caution": "Some of these results are doubtful; see the notes after them.", "g_per_cm3": 2.2, "notes_on_the_results": {"caution": ["In this cell, 7.8% of the volume lies over 2.2 Å from any atom, where another cell of this glass has 1%. Such holes can put the density, the conductivity and the dielectric constants far under a dense film's."]}}, "thermal_conductivity": {"method": "Calculated by the harmonic theory of Allen and Feldman, in r²SCAN+rVV10 without spin, by our plane-wave PAW DFT code. That relaxed the cell's atoms again at its volume, to 0.003 eV/Å, and found its force constants by perturbation theory, at 500 eV and Γ. They were interpolated to 4×4×4 wavevectors, with the long-ranged forces of the Born charges. A mode's diffusivity sums its couplings to the others by the heat flux, and we gave that sum's delta function a Gaussian's standard deviation of 1.4 meV, which is four spacings of the lower half of the modes. The modes have Bose–Einstein statistics, and the structure is frozen at every temperature. Anharmonicity, the long free paths of sound waves, any electrons' heat and a film's interfaces are left out.", "known_error": "It usually reads low, and it failed its check on films. For about 55 bulk oxide glasses at room temperature, it gave a median 0.8 of the measured value, and 0.65 to 1.1 for eight in ten. About a quarter of those were measured as diffusivities, which we multiplied by our own heat capacities. For 19 oxide and nitride films the median was 0.8 too, but that range was 0.5 to 1.6, and it predicted the changes between one laboratory's films no better than assuming none. In–Zn and In–Ga–Zn oxides read 0.45 to 0.75, and no oxide of Hf or Zr could be checked. Other temperatures are nearly unchecked, and the cold values can be much lower still, as Si₃N₄'s was at 100 K.", "at_300_k_w_per_m_k": 0.736, "along_x_y_and_z_at_300_k_w_per_m_k": [0.701, 0.736, 0.77], "by_temperature_w_per_m_k": {"100 K": 0.39, "150 K": 0.525, "200 K": 0.617, "250 K": 0.685, "300 K": 0.736, "400 K": 0.806, "500 K": 0.851, "600 K": 0.881}}, "dielectric_response": {"method": "Perturbation theory in r²SCAN+rVV10 by our DFT code, on a shifted 2×2×2 mesh, with the ions' part from the harmonic modes at Γ. One soft mode can dominate that part in a cell.", "known_error": "These weren't themselves checked against measurements. In 356 oxide cells both constants were a median 2% above those of a method in VASP, whose static constant erred by about 25% against measured oxides. That one was 1.6 to 1.8 times too high for five of nine films with much La or Zr, and only 0.4 to 0.6 of the four highest measured constants, those of Nb₂O₅, SrTa₂O₆, LaLuO₃ and a bismuth borate.", "electronic_dielectric_constant": 2.13, "static_dielectric_constant": 4.52, "mean_born_charges_e": {"K": 1.15, "Mg": 1.88, "O": -1.57, "Si": 3.04}}, "run_times": ["r²SCAN+rVV10 relaxation, perturbation theory with a field and Allen–Feldman sums in our DFT code (102 atoms): 564 s on 16 vCPUs (AMD EPYC)."]}